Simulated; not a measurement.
{"formula": "SrZnPdF6", "space_group": "P312", "property": "surface energy and band edges", "of": {"face": "(0 0 0 1)", "termination": "half a plane of ZnPd, with 3 F at 1.13 Å beneath it as cut"}, "method": {"name": "r²SCAN on a slab, with HSE06 for the band edges that are marked so", "program": "dft", "known_error": "Magnets with a gap are untested, and on ten faces of other crystals ionisation energies were on average 0.8 eV too low in r²SCAN and 0.4 eV off in HSE06, and up to 1.7 and 1.1 too low."}, "notes": ["The slab was started in the crystal's magnetic order, and no other was tried at the face.", "The moments are sizes, for each element's outermost atoms, however deep those lie. Each is within a sphere whose radius is about 0.4 of its atom's shortest bond, so a change in that bond at the face changes the value by that alone.", "The cut leaves half of one plane on each side, and a face that ends in a whole plane can have very different values.", "The cut breaks 11.5 Pd–F (2.18 Å) and 11.5 Zn–F (2.04 Å) bonds per nm², for the two new faces together.", "The slab's atoms weren't shaken in DFT, so any distortion that orders the orbitals at the face may have been missed. In our tests with a U on six faces whose ions have a choice of orbitals, shaking lowered two surface energies, by 12 and 23%.", "The slab is bare and stoichiometric. A learned potential (PET-OMat) chose its cut and starting positions, from which r²SCAN relaxed it, with its middle held. A reconstruction may have been missed.", "The remaining notes are on the crystal's structure and ground state.", "r²SCAN can choose the wrong magnetic order, or give one to a crystal that really has none."], "caution": "Some of these results are doubtful; see the notes after them.", "structure": {"cell": {"a": 5.49, "c": 5.186}, "sites": [["Sr", "1a", 0, 0, 0], ["Zn", "1d", "1/3", "2/3", 0.5], ["Pd", "1f", "2/3", "1/3", 0.5], ["F", "6l", 0.0196, 0.3649, 0.7186]], "relaxed_in": "r²SCAN", "starting_structure": "a calculated one from the Alexandria database", "slab": {"atoms": 54, "thickness_A": 15.6, "surface_cell": {"a": 5.49, "b": 9.51, "gamma": 90.0}}}, "values": {"surface_energy_J_per_m2": 0.65, "ionisation_energy_eV": 6.83, "electron_affinity_eV": 4.46, "ionisation_energy_hse06_eV": 7.95, "electron_affinity_hse06_eV": 3.79, "gap_at_face_eV": 2.37, "tensile_surface_stress_averaged_over_directions_N_per_m": 0.3, "outer_atoms_move_out_from_slab_middle_A": {"Zn": -0.84, "Pd": -0.97}, "moment_within_spheres_of_topmost_atoms_μB": {"Pd": 0.0}, "their_moment_within_spheres_in_the_crystal_μB": {"Pd": 1.43}}, "ground_state": {"method": "r²SCAN", "program": "dft", "energy_above_hull_meV_per_atom": 42, "magnetic_order": "ferromagnetic", "kind_of_order_is_decided_in_this_method": false}, "notes_on_the_results": {"notes": ["Relaxing forms new Pd–F bonds of 1.93 Å in place of severed ones.", "It moves F atoms by up to 1.8 Å, so the values are of a face that has rearranged, and may no longer end as it was cut.", "The remaining notes are on the crystal's structure and ground state.", "The magnetic order is undecided, since the lowest states are too close to rank with confidence.", "The gap depends on the order: in r²SCAN and on the same k-points, another state, with opposed spins and no net moment, has a gap that is 0.07 eV wider.", "Without a U, the gap in r²SCAN of a compound with moments on an open d shell can be several times too narrow."]}, "run_times": {"this_property": ["The learned potential PET-OMat, first guess at the structure, which DFT may not use (9 atoms): 16 s on 4 vCPUs (AMD EPYC).", "The learned potential PET-OMat, screening and relaxations of candidate slabs, 3 runs (at most 96 atoms): from 97 s (1 face) to 8.5 min (12 faces) on 16 vCPUs (AMD EPYC), summing to 12 min.", "r²SCAN single point, 11 runs (spin-polarised): from 22 s (27 atoms, 6 k-points, cell with vacuum) to 1.7 min (45 atoms, 12 k-points, cell with vacuum) on 16 vCPUs (Intel Xeon), summing to 9.6 min.", "r²SCAN single point, 2 runs (9 atoms, spin-polarised): 19 s (108 k-points) and 31 s (84 k-points) on 4 vCPUs (Intel Xeon).", "r²SCAN relaxation in a fixed cell, 6 runs (spin-polarised, cell with vacuum): from 45 s (27 atoms, 9 k-points, 5 steps) to 2.3 min (45 atoms, 9 k-points, 6 steps) on 16 vCPUs (Intel Xeon), summing to 11 min.", "r²SCAN single point with band energies, 3 runs (12 k-points, spin-polarised, cell with vacuum): from 2.0 min to 3.4 min (both of those: 54 atoms, bands at 18 k-points) on 16 vCPUs (Intel Xeon), summing to 8.8 min.", "r²SCAN single point with band energies (9 atoms, 4×4×4 k-mesh, bands at 1 k-point, spin-polarised): 14 s on 4 vCPUs (Intel Xeon).", "HSE06 single point with band energies (9 atoms, 4×4×4 k-mesh, bands at 4 k-points, spin-polarised): 37 s on 16 vCPUs (AMD EPYC).", "HSE06 single point, 3 runs (6 k-points, spin-polarised, cell with vacuum): from 1.9 min (27 atoms) to 4.4 min (36 atoms) on 16 vCPUs (Intel Xeon), summing to 9.7 min.", "Together these used 14 vCPU-hours.", "These runs were for 3 cuts of its faces together."]}}